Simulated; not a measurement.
{"formula": "MgZn3O4", "space_group": "Cm", "property": "surface energy and band edges", "of": {"face": "(2 0 -1)", "terminations": ["O, with Zn at 1.12 Å and Mg at 1.52 Å beneath it as cut", "O, with Zn at 0.55 Å beneath it as cut"]}, "method": {"name": "r²SCAN on a slab", "program": "dft"}, "notes": ["The cut breaks 10.4 Zn–O (1.98 to 1.99 Å) and 5.2 Mg–O (1.97 Å) bonds per nm², for the two new faces together.", "The slab's two sides differ, so its energy and stress are their means, and any pair of numbers is in the order of the terminations.", "The slab is bare and stoichiometric. A learned potential (PET-OMat) chose its cut.", "The remaining notes are on the crystal's structure and ground state.", "The gap of an oxide of Zn, Cd, In or tetravalent Sn in r²SCAN is often half the real one."], "caution": "Some of these results are doubtful; see the notes after them.", "structure": {"cell": {"a": 11.784, "b": 3.25, "c": 5.609, "beta": 118.43}, "sites": [["Mg", "2a", 0, 0, 0], ["Zn", "2a", 0.2474, 0, 0.9094], ["Zn", "2a", 0.4985, 0, 0.495], ["Zn", "2a", 0.7481, 0, 0.4147], ["O", "2a", 0.0565, 0, 0.7219], ["O", "2a", 0.3064, 0, 0.3042], ["O", "2a", 0.5571, 0, 0.2204], ["O", "2a", 0.8096, 0, 0.8084]], "relaxed_in": "r²SCAN", "starting_structure": "a calculated one from the Materials Project", "slab": {"atoms": 40, "thickness_A": 24.7, "surface_cell": {"a": 3.25, "b": 6.11, "gamma": 74.6}}}, "values": {"mean_surface_energy_J_per_m2": null, "ionisation_energy_eV": null, "electron_affinity_eV": null}, "ground_state": {"method": "r²SCAN", "program": "dft", "energy_above_hull_meV_per_atom": 25, "magnetic_order": "none"}, "notes_on_the_results": {"notes": ["As cut, the slab has an electric field inside, from a polar cut or from charge that passes between its sides, and it wasn't relaxed. Another termination of this face needn't have one. Such a field tilts a slab's levels, and makes its energy depend on its thickness. So its figures are unreliable, and none is given as a value."], "on_the_method": {"known_error": "None applies, since it gives no value."}}, "run_times": {"this_property": ["The learned potential PET-OMat, first guess at the structure, which DFT may not use (8 atoms): 8 s on 4 vCPUs (Intel Xeon).", "The learned potential PET-OMat, screening and relaxations of candidate slabs, 4 runs (at most 128 atoms): from 28 s (1 face) to 3.3 min (14 faces) on 16 vCPUs, summing to 5.1 min.", "r²SCAN single point, 12 runs: from 6 s (8 atoms, 120 k-points) to 97 s (48 atoms, 14 k-points, cell with vacuum) on 4 vCPUs, summing to 7.3 min.", "r²SCAN single point, 8 runs: from 16 s (56 atoms, 6 k-points, cell with vacuum) to 2.6 min (40 atoms, 153 k-points, cell with vacuum) on 16 vCPUs (AMD EPYC), summing to 7.7 min.", "r²SCAN relaxation in a fixed cell, 5 runs (cell with vacuum): from 10 s (32 atoms, 9 k-points, 5 steps) to 59 s (88 atoms, 6 k-points, 4 steps) on 16 vCPUs (AMD EPYC), summing to 2.2 min.", "r²SCAN relaxation in a fixed cell (56 atoms, 6 k-points, cell with vacuum, 4 steps): 64 s on 4 vCPUs (Intel Xeon 6975P-C).", "r²SCAN single point with band energies, 3 runs: from 5 s (8 atoms, 80 k-points, bands at 1 k-point) to 98 s (48 atoms, 16 k-points, bands at 20 k-points, cell with vacuum) on 4 vCPUs (AMD EPYC), summing to 1.8 min.", "r²SCAN single point with band energies, 2 runs (cell with vacuum): 54 s (48 atoms, 14 k-points, bands at 23 k-points) and 97 s (88 atoms, 8 k-points, bands at 22 k-points) on 16 vCPUs (AMD EPYC).", "HSE06 single point with band energies (8 atoms, 108 k-points, bands at 1 k-point): 15 s on 16 vCPUs (AMD EPYC).", "HSE06 single point, 3 runs (cell with vacuum): from 3.8 min (32 atoms, 4 k-points) to 12 min (56 atoms, 6 k-points) on 16 vCPUs (AMD EPYC), summing to 20 min.", "Together these used 11 vCPU-hours.", "These runs were for 5 cuts of its faces together."]}}